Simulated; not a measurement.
{"formula": "Sc2PtAl3", "space_group": "P6_3/mmc", "property": "Bader charges", "method": {"name": "r²SCAN, with Bader's analysis of the density", "program": "our DFT code", "known_error": "In our tests on over 100 crystals, our DFT code's and VASP's mean charges of an element differed by 0.01 e in the median, and by about 0.3 e at most, in perchlorates, where our DFT code's match a calculation with all the electrons."}, "notes": ["A Bader charge is not an oxidation state: in a salt it's usually smaller, and in an alloy it also counts how the atoms share the space.", "Our own script averages the atoms' charges, and gives any maximum of the density on a bond between two like atoms of a non-metal or metalloid to those atoms.", "Electrons between the atoms, as in an electride, count as an atom's unless the density has a maximum there.", "The values leave out spin–orbit coupling."], "caution": "The crystal's structure or ground state is in some doubt; see the notes after the results.", "structure": {"cell": {"a": 5.326, "c": 8.437}, "sites": [["Sc", "4f", "1/3", "2/3", 0.0634], ["Pt", "2a", 0, 0, 0], ["Al", "6h", 0.8314, 0.6628, 0.25]], "relaxed_in": "r²SCAN", "starting_structure": "a calculated one from the Open Quantum Materials Database"}, "values": {"mean_charges_e": {"Sc": 1.44, "Pt": -4.03, "Al": 0.39}, "mean_basin_volumes_Å3": {"Sc": 12.1, "Pt": 35.6, "Al": 14.6}}, "ground_state": {"method": "r²SCAN", "program": "our DFT code", "energy_above_hull_meV_per_atom": 0, "magnetic_order": "ferromagnetic"}, "notes_on_the_results": {"notes": ["The remaining notes are on the crystal's structure and ground state.", "DFT often gives a metal weak moments that the real one lacks, so this one's may not be real."]}, "run_times": {"this_property": ["Our DFT code, r²SCAN single point with Bader charges (12 atoms, 864 k-points, spin-polarised): 25 s on 16 vCPUs (AMD EPYC)."]}}